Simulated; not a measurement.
{"formula": "WMnP2", "space_group": "P6_3/mmc", "property": "magnetic moments under pressure", "method": {"name": "r²SCAN, from cells of slightly less and more volume with the shape and atoms relaxed, at 0 K", "program": "dft", "known_error": "In our tests of r²SCAN on three strongly magnetic metals, the net moment's fall with pressure was within 12% of the measured one in two of them, but three times too small in YFe₂, and in 29 crystals whose d ln m/d ln V was 1 or more, another meta-GGA found no magnetic order in half, and typically differed by a factor of two in the rest."}, "notes": ["The values leave out spin–orbit coupling.", "The remaining notes are on the crystal's structure and ground state.", "r²SCAN can give a metal moments that are too large, or that the real one lacks, and can choose the wrong order."], "structure": {"cell": {"a": 3.257, "c": 12.152}, "sites": [["W", "2b", 0, 0, 0.25], ["Mn", "2a", 0, 0, 0], ["P", "4f", "1/3", "2/3", 0.1198]], "relaxed_in": "r²SCAN", "starting_structure": "a calculated one, made by putting other elements into a structure from the Materials Project or the Crystallography Open Database and relaxing it with the learned potential PET-OMat"}, "values": {"log_moment_slope_with_log_volume": 2.01, "hydrostatic_bulk_modulus_GPa": 146}, "ground_state": {"method": "r²SCAN", "program": "dft", "energy_above_hull_meV_per_atom": 0, "magnetic_order": "antiferromagnetic"}, "notes_on_the_results": {"notes": ["With 2% less and more volume (steps of 0.02 in ln V), and the shape and atoms relaxed, in the same magnetic order, the pressure changes by +3.05 and −2.80 GPa, which is a bulk modulus of 146 GPa. Each 1% of volume changes a by 0.42% and c by 0.16%.", "The integral of the spin density's size, which is 0.80 μB per atom, changes by −4.16% when squeezed and by +3.88% when stretched, so d ln m/d ln V is 2.01."]}, "run_times": {"this_property": ["r²SCAN relaxation in a fixed cell, 5 runs (8 atoms, 900 k-points, spin-polarised): from 11 s (1 step) to 20 s (3 steps) on 16 vCPUs (AMD EPYC), summing to 70 s."]}}